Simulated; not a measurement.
{"series": "Binding of C₂H₆O₇P₂²⁻, to give M(II) with 1 × 1-hydroxyethane-1,1-diphosphonate, at a net charge of 0", "what_changes": "the element M", "about": "These values are gathered from the members' own records, and the series may have further members that aren't given here. A pair of members is compared in the methods that have both. The methods disagree on it if two put it in opposite orders, each by more than any stated margin, and it's otherwise too close to tell if one is within that margin. Signs are counted likewise. A percentage is null where the mean size is within the margin. Agreement between methods doesn't show that they're right.", "quantities": [{"quantity": "log₁₀ K of binding, with 12 outer waters", "methods_and_checks": ["Single points in def2-TZVPD and SMD water, with any CCSD(T) in a local approximation (DLPNO) and near its basis limit, on B3LYP-D4's structures and vibrations of the lowest forms that a learned potential proposed, at 25 °C. Any CCSD(T) has ωB97M-V's outer waters. All methods share their arrangements, which scatter by about 6 kJ/mol a solute, so small differences between members may be chance. Against 553 binding constants that were measured, or follow from measured constants, ωB97M-V's values with 12 outer waters were 2.5 powers of ten off on average (50% of their mean size), with a mean error of +1.8. The other methods' average misses were: PBE0-D3(BJ) 3.3, r²SCAN-D4 2.9, CCSD(T) 2.5 (on 131). Between like-charged cases that differ only in the ion or the ligand, the 2741 changes were off by 67% of their measured mean size, and 92% of the 1754 of a power of ten or more had the right sign. Within one oxidation state, the 2708 changes were off by 67% of their measured mean size, and 92% of the 1736 of a power of ten or more had the right sign. The check of ωB97M-V, whose marks were 2 powers of ten, 50% and 85%, was missed."], "members": [{"member": "Mg", "note": "[Mg(H₂O)₆]²⁺ + C₂H₆O₇P₂²⁻ ⇌ [Mg(C₂H₆O₇P₂)(H₂O)₄] + 2 H₂O.", "ωB97M-V": 6.4, "PBE0-D3(BJ)": 8.1, "r²SCAN-D4": 6.7}, {"member": "Ca", "note": "[Ca(H₂O)₈]²⁺ + C₂H₆O₇P₂²⁻ ⇌ [Ca(C₂H₆O₇P₂)(H₂O)₅] + 3 H₂O.", "ωB97M-V": 6.1, "PBE0-D3(BJ)": 9.2, "r²SCAN-D4": 6.3}, {"member": "Mn", "note": "[Mn(H₂O)₆]²⁺ + C₂H₆O₇P₂²⁻ ⇌ [Mn(C₂H₆O₇P₂)(H₂O)₄] + 2 H₂O.", "ωB97M-V": 5.7, "PBE0-D3(BJ)": 7.3, "r²SCAN-D4": 6.3}, {"member": "Fe", "note": "[Fe(H₂O)₆]²⁺ + C₂H₆O₇P₂²⁻ ⇌ [Fe(C₂H₆O₇P₂)(H₂O)₄] + 2 H₂O.", "ωB97M-V": 6.0, "PBE0-D3(BJ)": 8.2, "r²SCAN-D4": 7.6}, {"member": "Co", "note": "[Co(H₂O)₆]²⁺ + C₂H₆O₇P₂²⁻ ⇌ [Co(C₂H₆O₇P₂)(H₂O)₄] + 2 H₂O.", "ωB97M-V": 7.8, "PBE0-D3(BJ)": 9.8, "r²SCAN-D4": 8.7}, {"member": "Ni", "note": "[Ni(H₂O)₆]²⁺ + C₂H₆O₇P₂²⁻ ⇌ [Ni(C₂H₆O₇P₂)(H₂O)₄] + 2 H₂O.", "ωB97M-V": 7.7, "PBE0-D3(BJ)": 10.4, "r²SCAN-D4": 8.8}, {"member": "Cu", "note": "[Cu(H₂O)₆]²⁺ + C₂H₆O₇P₂²⁻ ⇌ [Cu(C₂H₆O₇P₂)(H₂O)₃] + 3 H₂O.", "ωB97M-V": 7.8, "PBE0-D3(BJ)": 10.7, "r²SCAN-D4": 8.8}, {"member": "Zn", "note": "[Zn(H₂O)₆]²⁺ + C₂H₆O₇P₂²⁻ ⇌ [Zn(C₂H₆O₇P₂)(H₂O)₄] + 2 H₂O.", "ωB97M-V": 6.0, "PBE0-D3(BJ)": 7.3, "r²SCAN-D4": 6.2}, {"member": "Sr", "note": "[Sr(H₂O)₉]²⁺ + C₂H₆O₇P₂²⁻ ⇌ [Sr(C₂H₆O₇P₂)(H₂O)₅] + 4 H₂O.", "ωB97M-V": 1.9, "PBE0-D3(BJ)": 5.7, "r²SCAN-D4": 2.2}, {"member": "Cd", "note": "[Cd(H₂O)₇]²⁺ + C₂H₆O₇P₂²⁻ ⇌ [Cd(C₂H₆O₇P₂)(H₂O)₄] + 3 H₂O.", "ωB97M-V": 7.1, "PBE0-D3(BJ)": 11.6, "r²SCAN-D4": 8.8}, {"member": "Sn", "note": "[Sn(H₂O)₅]²⁺ + C₂H₆O₇P₂²⁻ ⇌ [Sn(C₂H₆O₇P₂)(H₂O)₂] + 3 H₂O.", "ωB97M-V": 7.4, "PBE0-D3(BJ)": 8.7, "r²SCAN-D4": 6.3}, {"member": "Ba", "note": "[Ba(H₂O)₉]²⁺ + C₂H₆O₇P₂²⁻ ⇌ [Ba(C₂H₆O₇P₂)(H₂O)₇] + 2 H₂O.", "ωB97M-V": 2.3, "PBE0-D3(BJ)": 3.8, "r²SCAN-D4": 2.7}, {"member": "Pb", "note": "[Pb(H₂O)₆]²⁺ + C₂H₆O₇P₂²⁻ ⇌ [Pb(C₂H₆O₇P₂)(H₂O)₃] + 3 H₂O.", "ωB97M-V": 5.6, "PBE0-D3(BJ)": 8.1, "r²SCAN-D4": 6.3}], "agreement": {"margin": 0.5, "all methods": {"on_each_member's_sign": {"agree": 13, "disagree": 0}, "on_each_pair's_order": {"agree": 46, "disagree": 5, "too_close_to_tell": 27}}, "PBE0-D3(BJ) against ωB97M-V": {"on_each_member's_sign": {"agree": 13, "disagree": 0}, "on_each_pair's_order": {"agree": 51, "disagree": 3, "too_close_to_tell": 24}, "mean_difference": 2.39, "mean_absolute_difference_as_percent_of_the_mean_size": 40.0, "mean_absolute_difference_in_changes_between_members_as_percent_of_their_mean_size": 56.3}, "r²SCAN-D4 against ωB97M-V": {"on_each_member's_sign": {"agree": 13, "disagree": 0}, "on_each_pair's_order": {"agree": 46, "disagree": 1, "too_close_to_tell": 31}, "mean_difference": 0.608, "mean_absolute_difference_as_percent_of_the_mean_size": 13.0, "mean_absolute_difference_in_changes_between_members_as_percent_of_their_mean_size": 39.2}}}, {"quantity": "log₁₀ K of binding, with no outer waters", "methods_and_checks": ["Single points in def2-TZVPD and SMD water, with any CCSD(T) in a local approximation (DLPNO) and near its basis limit, on B3LYP-D4's structures and vibrations of the lowest forms that a learned potential proposed, at 25 °C. Each species' form was chosen by ωB97M-V, allowing for outer waters, and so needn't be its lowest without them, or in another method. Against 553 binding constants that were measured, or follow from measured constants, ωB97M-V's values with no outer waters were 9.3 powers of ten off on average (185% of their mean size), with a mean error of +9.3. The other methods' average misses were: PBE0-D3(BJ) 10.0, r²SCAN-D4 10.1, LC-ωPBE-D3(BJ) 10.4, CCSD(T) 9.1 (on 188). Between like-charged cases that differ only in the ion or the ligand, the 2741 changes were off by 121% of their measured mean size, and 93% of the 1754 of a power of ten or more had the right sign. Within one oxidation state, the 2708 changes were off by 120% of their measured mean size, and 93% of the 1736 of a power of ten or more had the right sign. The check of ωB97M-V, whose marks were 2 powers of ten, 50% and 85%, was missed."], "members": [{"member": "Mg", "note": "[Mg(H₂O)₆]²⁺ + C₂H₆O₇P₂²⁻ ⇌ [Mg(C₂H₆O₇P₂)(H₂O)₄] + 2 H₂O.", "ωB97M-V": 12.3, "PBE0-D3(BJ)": 13.4, "r²SCAN-D4": 12.3, "LC-ωPBE-D3(BJ)": 13.7}, {"member": "Ca", "note": "[Ca(H₂O)₉]²⁺ + C₂H₆O₇P₂²⁻ ⇌ [Ca(C₂H₆O₇P₂)(H₂O)₅] + 4 H₂O.", "ωB97M-V": 14.6, "PBE0-D3(BJ)": 16.6, "r²SCAN-D4": 14.4, "LC-ωPBE-D3(BJ)": 17.3}, {"member": "Mn", "note": "[Mn(H₂O)₆]²⁺ + C₂H₆O₇P₂²⁻ ⇌ [Mn(C₂H₆O₇P₂)(H₂O)₄] + 2 H₂O.", "ωB97M-V": 14.2, "PBE0-D3(BJ)": 15.2, "r²SCAN-D4": 14.8, "LC-ωPBE-D3(BJ)": 15.2}, {"member": "Fe", "note": "[Fe(H₂O)₆]²⁺ + C₂H₆O₇P₂²⁻ ⇌ [Fe(C₂H₆O₇P₂)(H₂O)₄] + 2 H₂O.", "ωB97M-V": 14.0, "PBE0-D3(BJ)": 15.1, "r²SCAN-D4": 14.7, "LC-ωPBE-D3(BJ)": 15.0}, {"member": "Co", "note": "[Co(H₂O)₆]²⁺ + C₂H₆O₇P₂²⁻ ⇌ [Co(C₂H₆O₇P₂)(H₂O)₄] + 2 H₂O.", "ωB97M-V": 13.8, "PBE0-D3(BJ)": 14.7, "r²SCAN-D4": 14.4, "LC-ωPBE-D3(BJ)": 14.7}, {"member": "Ni", "note": "[Ni(H₂O)₆]²⁺ + C₂H₆O₇P₂²⁻ ⇌ [Ni(C₂H₆O₇P₂)(H₂O)₄] + 2 H₂O.", "ωB97M-V": 15.6, "PBE0-D3(BJ)": 16.2, "r²SCAN-D4": 16.2, "LC-ωPBE-D3(BJ)": 16.2}, {"member": "Cu", "note": "[Cu(H₂O)₆]²⁺ + C₂H₆O₇P₂²⁻ ⇌ [Cu(C₂H₆O₇P₂)(H₂O)₃] + 3 H₂O.", "ωB97M-V": 17.3, "PBE0-D3(BJ)": 18.9, "r²SCAN-D4": 18.2, "LC-ωPBE-D3(BJ)": 19.8}, {"member": "Zn", "note": "[Zn(H₂O)₆]²⁺ + C₂H₆O₇P₂²⁻ ⇌ [Zn(C₂H₆O₇P₂)(H₂O)₄] + 2 H₂O.", "ωB97M-V": 14.2, "PBE0-D3(BJ)": 15.2, "r²SCAN-D4": 14.7, "LC-ωPBE-D3(BJ)": 15.1}, {"member": "Sr", "note": "[Sr(H₂O)₉]²⁺ + C₂H₆O₇P₂²⁻ ⇌ [Sr(C₂H₆O₇P₂)(H₂O)₅] + 4 H₂O.", "ωB97M-V": 11.1, "PBE0-D3(BJ)": 12.2, "r²SCAN-D4": 10.3, "LC-ωPBE-D3(BJ)": 13.2}, {"member": "Cd", "note": "[Cd(H₂O)₇]²⁺ + C₂H₆O₇P₂²⁻ ⇌ [Cd(C₂H₆O₇P₂)(H₂O)₄] + 3 H₂O.", "ωB97M-V": 14.3, "PBE0-D3(BJ)": 16.1, "r²SCAN-D4": 14.4, "LC-ωPBE-D3(BJ)": 16.3}, {"member": "Sn", "note": "[Sn(H₂O)₅]²⁺ + C₂H₆O₇P₂²⁻ ⇌ [Sn(C₂H₆O₇P₂)(H₂O)₃] + 2 H₂O.", "ωB97M-V": 19.4, "PBE0-D3(BJ)": 19.9, "r²SCAN-D4": 19.1, "LC-ωPBE-D3(BJ)": 20.9}, {"member": "Ba", "note": "[Ba(H₂O)₉]²⁺ + C₂H₆O₇P₂²⁻ ⇌ [Ba(C₂H₆O₇P₂)(H₂O)₇] + 2 H₂O.", "ωB97M-V": 8.5, "PBE0-D3(BJ)": 9.7, "r²SCAN-D4": 8.9, "LC-ωPBE-D3(BJ)": 9.3}, {"member": "Pb", "note": "[Pb(H₂O)₆]²⁺ + C₂H₆O₇P₂²⁻ ⇌ [Pb(C₂H₆O₇P₂)(H₂O)₃] + 3 H₂O.", "ωB97M-V": 14.1, "PBE0-D3(BJ)": 15.8, "r²SCAN-D4": 14.5, "LC-ωPBE-D3(BJ)": 15.7}], "agreement": {"margin": 0.5, "all methods": {"on_each_member's_sign": {"agree": 13, "disagree": 0}, "on_each_pair's_order": {"agree": 53, "disagree": 1, "too_close_to_tell": 24}}, "PBE0-D3(BJ) against ωB97M-V": {"on_each_member's_sign": {"agree": 13, "disagree": 0}, "on_each_pair's_order": {"agree": 56, "disagree": 0, "too_close_to_tell": 22}, "mean_difference": 1.2, "mean_absolute_difference_as_percent_of_the_mean_size": 8.5, "mean_absolute_difference_in_changes_between_members_as_percent_of_their_mean_size": 18.1}, "r²SCAN-D4 against ωB97M-V": {"on_each_member's_sign": {"agree": 13, "disagree": 0}, "on_each_pair's_order": {"agree": 57, "disagree": 0, "too_close_to_tell": 21}, "mean_difference": 0.269, "mean_absolute_difference_as_percent_of_the_mean_size": 3.3, "mean_absolute_difference_in_changes_between_members_as_percent_of_their_mean_size": 18.9}, "LC-ωPBE-D3(BJ) against ωB97M-V": {"on_each_member's_sign": {"agree": 13, "disagree": 0}, "on_each_pair's_order": {"agree": 55, "disagree": 1, "too_close_to_tell": 22}, "mean_difference": 1.46, "mean_absolute_difference_as_percent_of_the_mean_size": 10.4, "mean_absolute_difference_in_changes_between_members_as_percent_of_their_mean_size": 27.4}}}, {"quantity": "the product's shortest bond from the centre to that ligand, in Å", "methods_and_checks": ["B3LYP-D4 in C-PCM water, with no outer waters. Each species' form was chosen by ωB97M-V, allowing for outer waters, and so needn't be its lowest without them, or in another method."], "members": [{"member": "Mg", "note": "In [Mg(C₂H₆O₇P₂)(H₂O)₄].", "B3LYP-D4": 2.022}, {"member": "Ca", "note": "In [Ca(C₂H₆O₇P₂)(H₂O)₅].", "B3LYP-D4": 2.303}, {"member": "Mn", "note": "In [Mn(C₂H₆O₇P₂)(H₂O)₄].", "B3LYP-D4": 2.167}, {"member": "Fe", "note": "In [Fe(C₂H₆O₇P₂)(H₂O)₄].", "B3LYP-D4": 2.065}, {"member": "Co", "note": "In [Co(C₂H₆O₇P₂)(H₂O)₄].", "B3LYP-D4": 2.094}, {"member": "Ni", "note": "In [Ni(C₂H₆O₇P₂)(H₂O)₄].", "B3LYP-D4": 2.074}, {"member": "Cu", "note": "In [Cu(C₂H₆O₇P₂)(H₂O)₃].", "B3LYP-D4": 1.948}, {"member": "Zn", "note": "In [Zn(C₂H₆O₇P₂)(H₂O)₄].", "B3LYP-D4": 2.09}, {"member": "Sr", "note": "In [Sr(C₂H₆O₇P₂)(H₂O)₅].", "B3LYP-D4": 2.558}, {"member": "Cd", "note": "In [Cd(C₂H₆O₇P₂)(H₂O)₄].", "B3LYP-D4": 2.312}, {"member": "Sn", "note": "In [Sn(C₂H₆O₇P₂)(H₂O)₃].", "B3LYP-D4": 2.191}, {"member": "Ba", "note": "In [Ba(C₂H₆O₇P₂)(H₂O)₇].", "B3LYP-D4": 2.699}, {"member": "Pb", "note": "In [Pb(C₂H₆O₇P₂)(H₂O)₃].", "B3LYP-D4": 2.44}]}]}